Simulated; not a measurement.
{"formula": "Ba2GdTaO6", "space_group": "C2/m", "property": "magnetic ground state among collinear orders", "method": {"name": "r²SCAN", "program": "dft", "known_error": "On compounds whose moments are Gd's in our tests, it told rightly whether a magnet has a net moment or is an antiferromagnet in 74 of 88, and gave a net moment to 14 of the 68 antiferromagnets. Its competing phases and elements may have used any of our builds. Put on one zero, their energies agreed within 0.13 meV per atom in nine of ten, but about one magnetic run in fifty ended in another state."}, "notes": ["The moments are spins alone, and a site's is that within a sphere whose radius is about 0.4 of its atom's shortest bond.", "The values with spin–orbit coupling rest on a further run, with no atom moved and the spins started along c. All the others leave it out.", "In a wide-gap oxide of Ti, V, Nb, Ta, Mo or W, the gap in r²SCAN is typically 0 to 15% below the measured edge of absorption, by our tests.", "With spin–orbit coupling a gap in r²SCAN is usually too narrow, so it needn't be nearer the real one than the gap without."], "caution": "Some of these results are doubtful; see the notes after them.", "structure": {"cell": {"a": 10.399, "b": 6.007, "c": 6.037, "beta": 125.36}, "sites": [["Ba", "4i", 0.2495, 0, 0.7474], ["Gd", "2a", 0, 0, 0], ["Ta", "2d", 0, 0.5, 0.5], ["O", "4i", 0.267, 0, 0.2195], ["O", "8j", 0.0247, 0.2656, 0.2924]], "relaxed_in": "r²SCAN", "starting_structure": "a calculated one from the Open Quantum Materials Database"}, "values": {"magnetic_order": "ferromagnetic", "kind_of_order_is_decided_in_this_method": false, "net_moment_μB_per_formula_unit": 7.0, "magnetisation_T": 0.53, "site_moments_μB": {"Gd": 6.84}, "with_spin_orbit": {"sizes_of_spin_moments_μB": {"Gd": 6.81}, "net_spin_moment_μB_per_formula_unit": 6.97}, "without_it_on_the_same_k_points": {"sizes_of_spin_moments_μB": {"Gd": 6.84}, "net_spin_moment_μB_per_formula_unit": 7.0}, "list_of_orders": [{"order": "parallel spins", "energy_meV_per_magnetic_atom": 0}, {"order": "spins opposed in 2/5 of the Gd–Gd pairs at 6.01 Å and all at 6.04 Å", "energy_meV_per_magnetic_atom": 0.1}, {"order": "spins opposed in 3/5 of the Gd–Gd pairs at 6.01 Å and none at 6.04 Å", "energy_meV_per_magnetic_atom": 0.1}, {"order": "spins opposed in 3/5 of the Gd–Gd pairs at 6.01 Å and all at 6.04 Å", "energy_meV_per_magnetic_atom": 0.1}]}, "ground_state": {"method": "r²SCAN", "program": "dft", "energy_above_hull_meV_per_atom": 0}, "notes_on_the_results": {"notes": ["By their coarse meshes of k-points, the list's energies can be several meV off.", "The lowest orders that were compared lie within 1 meV per magnetic atom of each other, so in this method the crystal would order only below about 10 K, if at all, unless other pairs of spins couple more strongly.", "The magnetic order is undecided, since the lowest states are too close to rank with confidence. One of them has opposed spins and no net moment, and the values are for another.", "This is the lowest state found from six collinear starts. The list's distances and energies, per Gd, are from rougher runs with fewer k-points, on the structure relaxed from parallel spins. With the full k-points, and relaxed only where that promised a gain, the best other state lies 0.1 meV per Gd higher. The gap depends on the order: in r²SCAN and on the same k-points, another state, with opposed spins and no net moment, has a gap that is 0.21 eV wider. The list leaves out further states, from +0.1 up."]}}